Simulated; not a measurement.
{"formula": "La5In2", "space_group": "C2/c", "property": "orbital make-up of the electronic states", "method": {"name": "r²SCAN, with Löwdin's projections of the states", "program": "our DFT code", "known_error": "In our tests on 61 crystals, our DFT code and VASP agreed within 0.05 eV on a centre and 1 point on a share nine times in ten, but another choice of orbitals often changes a share by 10 to 60% of itself, and typically moves a centre by 0.1 eV, or by 0.3 for an early metal's d and 0.7 for a metal's p."}, "notes": ["Our DFT code projects the states on free atoms' orbitals, made orthogonal by Löwdin's method, and our own script averages over energy, so counts and shares are approximate.", "A shell's centre is the mean energy of the middle 80% of its filled states, over all its element's atoms, and its marks are the means around their 10% and 90% points. Its count includes its share of the bonds, so a formally empty shell has one too.", "Energies are from the Fermi level, and states are counted down to −12 eV, or −17 for La 5d, In 5s and In 5p. A shell may have gaps between its marks, so its centre is a mean and needn't be a level. Weight in a distant band can pull a mark far out, and the centre too.", "Densities of states are of both spins, and are converged to about 5%, except beside narrow peaks and in dips. Those at the Fermi level are averaged over about 0.1 eV, so beside a steep edge they take in its tail.", "The rest of the states lies in shells that aren't named, such as most elements' outer s, or in no orbital, as between the atoms. Most metals' empty p shells aren't projected on, so their neighbours' counts and shares take in part of that weight.", "The d shell of La is wide enough to take in part of the neighbours' states, so its weight in the filled states and at the Fermi level can be too high.", "The f shell of La is empty in the free atom, so its count is mixed in from other states, and its weight in the filled states and at the Fermi level depends much on the projection.", "These states are calculated without spin–orbit coupling, which would split In 5p."], "values": {"filled_shells": {"La 5d": {"electrons_per_atom": 2.2, "centre_eV": -1.05, "lower_mark_eV": -3.5, "upper_mark_eV": -0.2}, "La 4f": {"electrons_per_atom": 0.1, "centre_eV": -0.71, "lower_mark_eV": -2.3, "upper_mark_eV": -0.1}, "In 5s": {"electrons_per_atom": 1.2, "centre_eV": -5.25, "lower_mark_eV": -5.8, "upper_mark_eV": -4.2}, "In 5p": {"electrons_per_atom": 2.1, "centre_eV": -1.31, "lower_mark_eV": -2.2, "upper_mark_eV": -0.4}}, "states_at_the_fermi_level_per_eV_per_atom": 1.04, "mean_states_per_eV_per_atom_in_ranges_from_the_fermi_level": {"−1.5 to 0 eV": 1.14, "−0.3 to 0 eV": 1.14, "0 to 0.3 eV": 0.95, "0 to 1.5 eV": 1.4}, "shares_at_the_fermi_level_percent": {"La 5d": 71, "In 5p": 13, "La 4f": 7, "In 5s": 1, "the rest": 8}, "states_at_the_fermi_level_per_eV_per_atom_of_its_element": {"La 5d": 1.03, "La 4f": 0.11, "In 5s": 0.028, "In 5p": 0.49}}, "structure": {"cell": {"a": 16.736, "b": 6.025, "c": 9.397, "beta": 97.66}, "sites": [["La", "4e", 0, 0.2211, 0.25], ["La", "8f", 0.1207, 0.2169, 0.9487], ["La", "8f", 0.2241, 0.3645, 0.3245], ["In", "8f", 0.0843, 0.2959, 0.5971]], "relaxed_in": "r²SCAN", "starting_structure": "a calculated one from the Alexandria database"}, "ground_state": {"method": "r²SCAN", "program": "our DFT code", "energy_above_hull_meV_per_atom": 43, "magnetic_order": "none"}, "notes_on_the_results": {"notes": ["Within 1.5 eV of the Fermi level the density of states, per eV and atom and averaged over about 0.1 eV, is highest (2.35) at the upper end of that range. Within 1.5 eV of the Fermi level it is lowest (0.87) at the lower end of that range.", "The remaining notes are on the crystal's structure and ground state.", "Another structure of this formula, one from Alexandria in space group Ibam, lies 6 meV per atom below the crystal."]}, "run_times": {"this_property": ["Our DFT code, r²SCAN single point with density of states (14 atoms, 196 k-points, 1,008-point k-mesh for the density of states): 3.2 min on 16 vCPUs (Intel Xeon)."]}}